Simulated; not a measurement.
{"formula": "SiS", "space_group": "Cmc2_1", "property": "vacancy", "of": {"defect": "Si vacancy", "charge": 0}, "method": {"name": "r²SCAN+rVV10 supercell, relaxed in a fixed cell", "program": "dft", "known_error": "In 25 pure metals the vacancy's energy was 0.3 eV from the measured one on average and up to 1.1 eV off, and five vacancies other than O's in compounds with a gap were 0.2 to 1.1 eV too low; no alloy or metallic compound was checked, and of magnetic compounds only two oxides, whose O vacancies were 0.3 and 0.9 eV too high."}, "notes": ["It is in a supercell of 60 atoms that repeats every 10.7 Å.", "Only the neutral defect was calculated, though in a crystal with a gap a charged one may cost less."], "caution": "Some of these results are doubtful; see the notes after them.", "values": {"formation_energy_with_its_atom_put_in_its_element_eV": 1.32, "element_as": "Si (space group Fd-3m)", "change_of_net_moment_muB": 0.0}, "structure": {"cell": {"a": 3.315, "b": 13.579, "c": 3.934}, "sites": [["Si", "4a", 0, 0.0483, 0], ["S", "4a", 0, 0.3506, 0.4758]], "relaxed_in": "r²SCAN+rVV10", "starting_structure": "a calculated one from the Alexandria database"}, "ground_state": {"method": "r²SCAN+rVV10", "program": "dft", "energy_above_hull_meV_per_atom": 76, "magnetic_order": "none"}, "notes_on_the_results": {"notes": ["The atom was taken from Si, but on relaxing, a neighbour on Si moves into its place.", "The crystal's gap in r²SCAN+rVV10 is 0.32 eV, and the vacancy leaves no level deep in it, and no free electrons or holes.", "A learned potential (PET-OMat) gave DFT its first guess. It also pushed the atoms around this vacancy to look for other minima, and the lowest that it reached in that way led DFT to the form that counts. Such a search can miss a still lower one. A further starting structure for DFT had a new bond between two of the vacancy's anions. That gave no clearly lower form. Also relaxed: the same site from its first guess, 0.77 eV higher (its largest move is S's 0.92 Å and its shortest new contact is S–Si at 2.59 Å).", "The crystal lies above a mixture that has elemental Si, so Si's chemical potential in it may be above the element's, which would raise the energy by as much.", "The remaining notes are on the crystal's structure and ground state.", "In r²SCAN+rVV10, a gap as narrow as this crystal's is often half the real one, or less."]}, "run_times": {"this_property": ["The learned potential PET-OMat, relaxations of a supercell with a vacancy (59 atoms, 1 defect position): 61 s on 16 vCPUs (Intel Xeon).", "r²SCAN+rVV10 relaxation in a fixed cell, 5 runs (8 k-points): from 32 s (59 atoms, 7 steps) to 65 s (59 atoms, 14 steps) on 16 vCPUs (Intel Xeon), summing to 3.9 min.", "r²SCAN+rVV10 single point, 11 runs: from 13 s (59 atoms, 8 k-points, spin-polarised) to 74 s (59 atoms, 36 k-points) on 16 vCPUs, summing to 6.5 min.", "r²SCAN+rVV10 single point, 2 runs (4 atoms): 8 s (120 k-points) and 40 s (540 k-points) on 4 vCPUs (Intel Xeon).", "Together these used 3.1 vCPU-hours.", "Its runs, timed or not, include those on the perfect crystal, but not any shared ones behind its element's energy."]}}